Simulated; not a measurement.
{"formula": "CaAu3Ga3", "space_group": "P2_1/m", "property": "optical response and colour of a metal", "method": {"name": "r²SCAN", "program": "dft", "known_error": "In our tests on 21 metals, its reflectance near 633 nm missed the measured one by 4 percentage points in the median, but by 19 to 28 in copper, TiN and AuAl₂, and in an earlier test by 38 in VN."}, "notes": ["The spectrum is that of independent particles, without local fields or spin–orbit coupling. The free electrons' damping isn't calculated, but taken as 0.1 eV. The transitions between bands are smeared by 0.1 eV, and their lifetimes, which would smooth peaks and dips, are left out.", "A reflectance is a flat surface's at normal incidence, and the colour is that of its mirror reflection in daylight. They and ε are means over polarisations. The film is free-standing and has that mean ε, and the sunlight is AM1.5G. The sphere is far smaller than the wavelength, and a value for a range is a mean over photon energy.", "r²SCAN puts the filled d bands of Au too high, so any transitions from them begin too low, in a true metal by some tenths of an eV.", "The lowest plasmon is taken as the first energy at which ε₁ rises through zero with an ε₂ under 2, or under 5 if that zero is sharp. The strongest peak of energy loss can lie far higher. Over 8 eV ε₁ often grazes zero, so the plasmon can be many eV wide, and another zero could have counted. Its energy hasn't been tested against measurement."], "structure": {"cell": {"a": 6.973, "b": 4.528, "c": 8.912, "beta": 106.69}, "sites": [["Ca", "2e", 0.1547, 0.25, 0.2924], ["Au", "2e", 0.0849, 0.25, 0.6222], ["Au", "2e", 0.6754, 0.25, 0.438], ["Au", "2e", 0.739, 0.25, 0.9477], ["Ga", "2e", 0.108, 0.25, 0.9156], ["Ga", "2e", 0.4869, 0.25, 0.6618], ["Ga", "2e", 0.5006, 0.25, 0.1239]], "relaxed_in": "r²SCAN", "starting_structure": "a calculated one from the Alexandria database"}, "values": {"unscreened_plasma_energy_of_free_electrons_eV": 4.22, "least_unscreened_plasma_energy_over_polarisations_eV": 3.22, "polarisation_of_plasmon_and_onset": "in the direction in which the crystal conducts best", "lowest_plasmon_eV": 12.36, "interband_onset_eV": null, "reflectance_percent": {"450 nm": 62, "550 nm": 68, "633 nm": 73, "650 nm": 73}, "permittivity_at_633_nm": {"ε1": -16, "ε2": 17}, "interband_ε2": {"0.5 eV": 136, "0.75 eV": 87, "1 eV": 62, "1.25 eV": 44, "1.5 eV": 30, "2 eV": 16, "3 eV": 9.7, "5 eV": 5.1}, "plasmonic_quality_−ε1/ε2_at_633_nm": 0.93, "colour_CIELAB": {"L*": 86, "a*": 2, "b*": 6, "C*": 6}, "sunlight_absorbed_by_an_opaque_piece_percent": 28, "daylight_through_a_10_nm_film_percent": 26, "width_of_hyperbolic_range_eV": 0.0, "absorption_of_a_small_sphere_in_water_um2_per_um3": {"400 to 700 nm": 17, "700 to 1350 nm": 2.9}, "mean_interband_ε2_from_800_to_2500_nm": 67}, "ground_state": {"method": "r²SCAN", "program": "dft", "energy_above_hull_meV_per_atom": 38, "magnetic_order": "none"}, "notes_on_the_results": {"notes": ["The free electrons' plasma energy is 4.22 eV (5.3 along b, 3.9 at 48° from c and 3.2 at 31° from a). The plasmon is given for light polarised in the direction in which the crystal conducts best. With the transitions between bands, the lowest plasmon lies at 12.36 eV, where that polarisation's ε₁ rises through zero and ε₂, with the free electrons' part, is 1.2.", "For light polarised in the direction in which the crystal conducts best, the ε₂ of the transitions between bands is already over 1 at 0.3 eV, the lowest energy that is looked at, so no onset is given. A clear window, in which it stays under 1 just above the plasmon, is looked for only where the plasmon lies under 5 eV.", "At 633 nm, depending on the polarisation, the reflectance runs from 71 to 76%, a contrast of 5 points.", "The absorption of a small sphere of it in water has no strong, clear peak between 0.5 and 5 eV, but rises to 101 μm² per μm³ by 5 eV. The sphere's plasmon needs ε₁ near −3.5 and a small ε₂.", "From 0.3 eV, the lowest energy that is looked at, to 0.53 eV, ε₁ is negative for one polarisation and positive for another. But to count as hyperbolic it has to be larger in size than ε₂ in both, and no such range is 0.05 eV wide. Within that stretch it comes nearest at 0.41 eV, where ε is −91 + 196i along b and 20 + 167i at 24° from a."]}, "run_times": {"this_property": ["r²SCAN single point with independent-particle optics (14 atoms, 240 k-points, 120-point k-mesh for the optics, 196 bands, k·p interpolation between the k-points): 64 s on 16 vCPUs (AMD EPYC)."]}}